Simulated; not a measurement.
{"formula": "SrAgSF", "space_group": "P4/nmm", "property": "effective masses", "method": {"name": "r²SCAN without spin–orbit coupling or phonons, as the bare bands' conductivity masses, averaged over each edge's carriers at 300 K", "program": "The DFT code and BoltzTraP2 26.3.1", "known_error": "In our tests against HSE06 with spin–orbit coupling, r²SCAN's mean masses were 8% off for the electrons of 12 semiconductors and 13% off for the holes of nine, which were mostly too light."}, "notes": ["A carrier's mass is the harmonic mean over directions.", "The distance to the next band is the least at one k-point, among the states within 0.1 eV of the edge.", "Spin–orbit coupling splits a degenerate valence top, and can make the holes' density-of-states mass lighter.", "Values are capped at 50 mₑ. A heavier mass is only rough, and the interpolation's noise can make it far too light.", "The remaining notes are on the crystal's structure and ground state.", "r²SCAN puts Cu's and Ag's filled d levels too high, so such a compound's gap is typically 0.6 to 1.1 eV too narrow, and can close."], "structure": {"origin_choice": 2, "cell": {"a": 4.065, "c": 9.12}, "sites": [["Ag", "2a", 0.75, 0.25, 0], ["Sr", "2c", 0.25, 0.25, 0.345], ["S", "2c", 0.25, 0.25, 0.8066], ["F", "2b", 0.75, 0.25, 0.5]], "relaxed_in": "r²SCAN", "starting_structure": "a calculated one from the Materials Project"}, "values": {"electron_mass_mₑ": 0.41, "electron_masses_by_direction_mₑ": {"in the ab plane": 0.36, "along c": 0.53}, "electron_density_of_states_mass_mₑ": 0.4, "effective_density_of_conduction_states_at_300_K_per_cm3": 6.2e+18, "conduction_bottom_at": "Γ", "distance_to_the_next_conduction_band_eV": 2.26, "hole_mass_mₑ": 1.2, "hole_masses_by_direction_mₑ": {"in the ab plane": 0.83, "along c": "over 50"}, "hole_density_of_states_mass_mₑ": 3.9, "effective_density_of_valence_states_at_300_K_per_cm3": 1.9e+20, "valence_top_at": "Γ", "distance_to_the_next_valence_band_eV": 0.0}, "ground_state": {"method": "r²SCAN", "program": "dft", "energy_above_hull_meV_per_atom": 0, "magnetic_order": "none"}, "notes_on_the_results": {"notes": ["Holes, whose edge lies at Γ: 0.83 mₑ in the ab plane and 56 along c, with a harmonic mean of 1.24. Their density-of-states mass, with all bands and valleys, is 3.89 mₑ. Two bands meet at the edge."]}, "run_times": {"this_property": ["r²SCAN single point with band energies, 3 runs (8 atoms, 64 k-points): from 2 s (bands at 1 k-point) to 7 s (bands at 114 k-points) on 4 vCPUs (AMD EPYC), summing to 13 s.", "r²SCAN single point with band energies, 4 runs (8 atoms, 64 k-points): from 5 s (bands at 320 k-points) to 8 s (bands at 252 k-points) on 16 vCPUs, summing to 27 s.", "BoltzTraP2, band interpolation and Boltzmann transport (8 atoms, 3 bands, 612 irreducible k-points): 17 s on 4 vCPUs (Intel Xeon).", "Together these used 9.2 vCPU-minutes."]}}